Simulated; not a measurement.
{"formula": "RuSbPo", "space_group": "P2_1/c", "property": "Bader charges", "method": {"name": "r²SCAN, with Bader's analysis of the density", "program": "our DFT code", "known_error": "In our tests on over 100 crystals, our DFT code's and VASP's mean charges of an element differed by 0.01 e in the median, and by about 0.3 e at most, in perchlorates, where our DFT code's match a calculation with all the electrons."}, "notes": ["A Bader charge is not an oxidation state: in a salt it's usually smaller, and in an alloy it also counts how the atoms share the space.", "Our own script averages the atoms' charges, and gives any maximum of the density on a bond between two like atoms of a non-metal or metalloid to those atoms.", "The values leave out spin–orbit coupling.", "The remaining notes are on the crystal's structure and ground state.", "Nearly all the compounds of Po from which the hull is built are copies of like elements' compounds, so a missing competing phase is likelier than usual.", "Without spin–orbit coupling, the gap in r²SCAN of a compound of Pb, Bi or Po can be far wider than the real one, as it is in PbTe and Bi₂Te₃."], "values": {"mean_charges_e": {"Ru": -0.34, "Sb": 0.24, "Po": 0.1}, "mean_basin_volumes_Å3": {"Ru": 19.0, "Sb": 24.4, "Po": 27.5}}, "structure": {"cell": {"a": 6.796, "b": 6.696, "c": 6.86, "beta": 114.81}, "sites": [["Ru", "4e", 0.2323, 0.008, 0.2093], ["Sb", "4e", 0.363, 0.1426, 0.6143], ["Po", "4e", 0.1547, 0.6349, 0.3179]], "relaxed_in": "r²SCAN", "starting_structure": "a guess, made by putting other elements into another crystal's structure, with its cell estimated from like compounds, by learned potentials and a fit to DFT's volumes"}, "ground_state": {"method": "r²SCAN", "program": "our DFT code", "energy_above_hull_meV_per_atom": 16, "magnetic_order": "none"}, "run_times": {"this_property": ["Our DFT code, r²SCAN single point with Bader charges (12 atoms, 150 k-points): 75 s on 4 vCPUs (Intel Xeon)."]}}